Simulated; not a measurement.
{"formula": "CaSnI4", "space_group": "C2/m", "property": "lattice thermal conductivity", "of": {"temperature_K": 600}, "method": {"name": "the phonons' Boltzmann equation with three-phonon, four-phonon and isotope scattering, and wave-like tunnelling between branches, on forces from r²SCAN+rVV10", "program": "The DFT code, phono3py 4.13 and FourPhonon 1.3, with our own scripts for the force constants", "known_error": "In our tests near 300 K, some in PBEsol, crystals that were too anharmonic for this method or had imaginary modes came out at 0.3 to 4 times the measured value."}, "notes": ["The crystal is taken as perfectly ordered, and any mixing of its elements on one kind of site, as in a solid solution, would usually lower the conductivity, and greatly if their masses differ widely.", "An element's sites are numbered in the order in which the structure lists them.", "Wavevectors q are in the reciprocal axes of the conventional cell.", "The values leave out spin–orbit coupling.", "The remaining notes are on the crystal's structure and ground state.", "The gap of a halide in r²SCAN+rVV10 is typically 25 to 35% too narrow, by our tests.", "With spin–orbit coupling a gap in r²SCAN+rVV10 is usually too narrow, so it needn't be nearer the real one than the gap without."], "caution": "Some of these results are doubtful; see the notes after them.", "structure": {"cell": {"a": 15.934, "b": 4.469, "c": 7.817, "beta": 119.06}, "sites": [["Ca", "2a", 0, 0, 0], ["Sn", "2d", 0, 0.5, 0.5], ["I", "4i", 0.1302, 0, 0.8022], ["I", "4i", 0.372, 0, 0.7097]], "relaxed_in": "r²SCAN+rVV10", "starting_structure": "a calculated one, made by putting other elements into a structure from the Materials Project or the Crystallography Open Database and relaxing it with the learned potential PET-OMat"}, "values": {"conductivity_W_per_m_K": null}, "ground_state": {"method": "r²SCAN+rVV10", "program": "dft", "energy_above_hull_meV_per_atom": 0, "magnetic_order": "none"}, "notes_on_the_results": {"notes": ["The conductivity isn't settled, since in displacements as large as thermal motion's at 600 K the cubic forces are 39.3% of the harmonic ones, and we trust force constants of the lattice at rest only up to 30%. The fitted force constants give no imaginary phonon.", "Its phonons' widths are on average 9.2% of their frequencies, where we trust this perturbation theory only up to 8%. Without four-phonon scattering, whose calculated rates are unsure once they are so high, the mean width would be 5.3%. The solution itself came to 0.50 W/(m K), as a mean over directions. That and the figures below may be far off, and count as no values. In our tests, crystals that were too anharmonic mostly came out at 0.4 to 0.9 times their measured conductivities, but CuI at 4 times. The force constants were fitted to the forces in 244 randomly displaced supercells, with Born charges found by perturbation theory with r²SCAN.", "By direction, the solution came to 0.29 W/(m K) along a, 0.71 along b and 0.59 along c, and its principal values are 0.21, 0.59 and 0.71. The lowest lies along the normal to b and c. The lowest isn't settled, since much of it is tunnelling between modes, which this method overestimates across weakly bound layers or chains.", "The heat capacity is 1.02 MJ/(m³ K). In displacements as large as classical thermal motion's, the cubic forces are 39% of the harmonic ones. The strongest bonds set that figure, which says little of a loosely held atom. Over all the modes, most of which carry little heat, the phonons' widths are on average 9.2% of their frequencies, and would be 5.3% without four-phonon scattering. Four-phonon collisions make 27% of the scattering of those that carry the heat.", "Half of the heat is carried by phonons below 28 cm⁻¹, and nine tenths below 80, in a spectrum that reaches 208 and whose widest gap runs from 137 to 158. Half is carried by free paths of over 5.1 nm, in modes that hold 3.1% of the heat capacity. Half is carried by phonons that are faster than 1.3 km/s, and half by those that live longer than 4.1 ps. These medians follow whichever modes still carry the heat, so more scattering can raise them.", "By frequency, in steps of 20 cm⁻¹ from zero, the shares of the heat are 34, 35, 16, 5, 3 and 3%, with 4% above 120. By branch, counted from the lowest at each wavevector, the first 6 carry 18, 24, 23, 10, 9 and 3%, and the other 12 together 14%.", "These are the 8 modes with the largest shares of the heat on this mesh of 2,090 wavevectors, each with its number of equivalent wavevectors, its frequency, speed and lifetime, and their joint share: branch 3 at q = (0, 0, 1/11), ×2, 10 cm⁻¹, 2.5 km/s, 40 ps, 1.7%; branch 2 at q = (1/5, 0, −1/11), ×2, 6 cm⁻¹, 1.4 km/s, 98 ps, 1.4%; branch 3 at q = (1/5, 1/19, −1/11), ×4, 15 cm⁻¹, 2.5 km/s, 18 ps, 1.4%; branch 3 at q = (0, 1/19, 0), ×2, 10 cm⁻¹, 2.6 km/s, 27 ps, 1.2%; branch 1 at q = (1/5, 1/19, 0), ×4, 7 cm⁻¹, 1.6 km/s, 34 ps, 1.1%; branch 2 at q = (0, 1/19, 1/11), ×4, 8 cm⁻¹, 1.6 km/s, 29 ps, 1.0%; branch 3 at q = (0, 1/19, 1/11), ×4, 16 cm⁻¹, 2.6 km/s, 11 ps, 0.9%; branch 3 at q = (1/5, 0, −1/11), ×2, 12 cm⁻¹, 2.6 km/s, 17 ps, 0.9%. The modes nearest Γ also stand for the longer waves that the mesh misses, so their shares, and those of the lowest frequencies, depend on the mesh. The four-phonon rates are sampled at random, so the lifetime and share of a mode that is scattered mostly that way can be far off.", "It would be 36% higher without four-phonon scattering, the same with one isotope of each element, and 1% lower by relaxation times, which treat every collision as resisting the flow. Tunnelling between modes gives 18% of it, or 0.09 W/(m K), which is left out of the shares of the heat above. Our own correction for the longest sound waves, which phono3py's mesh samples poorly, gives 6% of the conductivity. In grains of 100 nm, whose walls scatter every phonon, it is 0.45 W/(m K), or 90% as much. That includes 0.09 W/(m K) of tunnelling, which was calculated again with the walls' scattering added to the modes' widths. Of the heat in those grains, tunnelling aside, half is carried below 31 cm⁻¹ and nine tenths below 87, and the lowest three branches carry 61%. Tunnelling isn't calculated again for the mean values without four-phonon scattering and with one isotope of each element, but is held at 0.09 W/(m K).", "By the fitted force constants, the lowest optical mode at Γ is 34 cm⁻¹, with 77% of its kinetic energy on I (44% on I2 and 32% on I1) and 16% on Sn; and the lowest mode of the waves that double the cell, at the zone-boundary point q = (1, 0, 0), is 17 cm⁻¹, moving the atoms mostly along b, with 69% of its kinetic energy on I (37% on I2 and 32% on I1) and 25% on Sn. Under 40 cm⁻¹ the fit can be off by tens of cm⁻¹, and can hide a weak instability. A mode can be low because its atoms are heavy, so these shares needn't show which atom is held most loosely.", "At 600 K its phonons are strongly damped. Heat then also shifts their frequencies, which is left out, and can change the value by a third or more.", "A separate calculation of its harmonic spectrum, by frozen waves, found no imaginary mode at its own wavevectors."]}, "run_times": {"this_property": ["Drawing of randomly displaced supercells: 1 s on 4 vCPUs (Intel Xeon).", "r²SCAN+rVV10 single point, 224 runs: from 13 s (18 atoms, 6 k-points) to 52 s (30 atoms, 4 k-points) on 4 vCPUs (Intel Xeon), summing to 94 min.", "r²SCAN+rVV10 single point, 24 runs: from 7 s (24 atoms, 2×2×2 k-mesh) to 31 s (30 atoms, 6 k-points) on 16 vCPUs, summing to 5.4 min.", "r²SCAN DFPT permittivity and Born charges with their ground state (6 atoms, 60 k-points, further k-points of its own for the field's response): 11 s on 16 vCPUs (Intel Xeon).", "phono3py and FourPhonon, phonon Boltzmann transport with three-phonon scattering and randomly sampled four-phonon processes, after a fit of force constants to given forces (6 atoms, 2,090 three-phonon q-points): 4.9 min on 16 vCPUs (Intel Xeon).", "Together these used 9.0 vCPU-hours."]}}